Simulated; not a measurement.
{"formula": "ZnTi5N6", "space_group": "C2/m", "property": "band gap", "method": {"name": "HSE06, without phonons or spin–orbit coupling", "program": "dft", "known_error": "In our tests HSE06 closed several narrow gaps, of up to 0.3 eV, and an optical one of 0.75 eV. A zero can also be false where the real crystal has a lower symmetry."}, "notes": ["The calculation keeps the crystal's symmetry, so it could miss a gap that needs orbitals or charges to order, or atoms to pair."], "structure": {"cell": {"a": 5.201, "b": 8.994, "c": 5.201, "beta": 109.66}, "sites": [["Zn", "2a", 0, 0, 0], ["Ti", "2d", 0, 0.5, 0.5], ["Ti", "4g", 0, 0.3344, 0], ["Ti", "4h", 0, 0.162, 0.5], ["N", "4i", 0.2531, 0, 0.7505], ["N", "8j", 0.2461, 0.3311, 0.744]], "relaxed_in": "r²SCAN", "starting_structure": "a calculated one from the Alexandria database"}, "values": {"band_gap_eV": 0.0}, "ground_state": {"method": "r²SCAN", "program": "dft", "energy_above_hull_meV_per_atom": 56, "band_gap_eV": 0.0, "magnetic_order": "none"}, "run_times": {"this_property": ["HSE06 single point with band energies (12 atoms, 135 k-points, bands at 10 k-points): 2.6 min on 16 vCPUs (AMD EPYC).", "HSE06 single point (12 atoms, 135 k-points): 27 s on 16 vCPUs (AMD EPYC).", "Together these used 49 vCPU-minutes."]}}